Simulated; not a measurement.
{"series": "C2H5* → C2H4* + H* on CoSi(100)", "what_changes": "the layer that covers the face", "about": "These values are gathered from the members' own records, and the series may have further members that aren't given here. A pair of members is compared in the methods that have both. The methods disagree on it if two put it in opposite orders, each by more than any stated margin, and it's otherwise too close to tell if one is within that margin. Signs are counted likewise. A percentage is null where the mean size is within the margin. Agreement between methods doesn't show that they're right.", "quantities": [{"quantity": "the top above the reactants, in eV", "methods_and_checks": ["Plane-wave PAW DFT. rev-vdW-DF2 made the structures and vibrations, from starts that learned potentials proposed, and r²SCAN+rVV10, optB88-vdW and RPBE are single points on those structures. optB88-vdW is close kin to rev-vdW-DF2, so their agreement shows little. RPBE has no dispersion, so it binds large fragments too weakly, to the slab and to each other. A star marks what is adsorbed. Energies are electronic, with no zero-point energy unless they say so. PET-MAD ran with D3 dispersion. A covered cell keeps its whole layer, and no barrier to getting through that is counted. Against 15 barriers of small molecules on Ru, Rh, Ir and NiAl, derived from measurements (three are those of functionals that match molecular beams, one of them RPBE), the mean absolute error was 0.41 eV (46% of the mean size) in rev-vdW-DF2, 0.50 (55%) in r²SCAN+rVV10, 0.35 (39%) in optB88-vdW and 0.16 (18%) in RPBE. On average rev-vdW-DF2 put the 7 from the gas 0.56 eV (77%) too low, the 5 splittings on the surface 0.29 eV (31%) too low and the 3 recombinations 0.28 eV (22%) too high. In rev-vdW-DF2, 29 differences between them of over 0.2 eV (0.87 on average) were 58% off, and 86% had the right sign. So rev-vdW-DF2 missed our pass mark (0.2 eV and 25%, with differences under 50% off and 85% right in sign). RPBE met it. Trends between faces are barely tested. No measured case had a halogen, a precursor or a large ligand, or was on Mo or a silicide. That check is of clean faces. Among spectators only two values were checked, water's binding among O on Ru and CO's barrier to burning among O on Rh (with 0.44 of a layer, against the measured 0.5), and the mean absolute error was 0.18 eV (20% of the mean size) in rev-vdW-DF2, 0.33 (37%) in r²SCAN+rVV10, 0.18 (21%) in optB88-vdW and 0.27 (30%) in RPBE. These are too few for a pass."], "members": [{"member": "none", "rev-vdW-DF2": 0.64, "r²SCAN+rVV10": 0.7, "optB88-vdW": 0.75, "RPBE": 0.76}, {"member": "Si*, 18 in the cell, or 15.4 a nm²", "note": "Its own record lists doubts. ", "rev-vdW-DF2": 1.69, "r²SCAN+rVV10": 1.82, "optB88-vdW": 1.69, "RPBE": 1.74}], "agreement": {"margin": 0.05, "all methods but RPBE": {"on_each_member's_sign": {"agree": 2, "disagree": 0}, "on_each_pair's_order": {"agree": 1, "disagree": 0}}, "all methods": {"on_each_member's_sign": {"agree": 2, "disagree": 0}, "on_each_pair's_order": {"agree": 1, "disagree": 0}}, "r²SCAN+rVV10 against rev-vdW-DF2": {"on_each_member's_sign": {"agree": 2, "disagree": 0}, "on_each_pair's_order": {"agree": 1, "disagree": 0}, "mean_difference": 0.095, "mean_absolute_difference_as_percent_of_the_mean_size": 8.2, "mean_absolute_difference_in_changes_between_members_as_percent_of_their_mean_size": 6.7}, "optB88-vdW against rev-vdW-DF2": {"on_each_member's_sign": {"agree": 2, "disagree": 0}, "on_each_pair's_order": {"agree": 1, "disagree": 0}, "mean_difference": 0.055, "mean_absolute_difference_as_percent_of_the_mean_size": 4.7, "mean_absolute_difference_in_changes_between_members_as_percent_of_their_mean_size": 10.5}, "RPBE against rev-vdW-DF2": {"on_each_member's_sign": {"agree": 2, "disagree": 0}, "on_each_pair's_order": {"agree": 1, "disagree": 0}, "mean_difference": 0.085, "mean_absolute_difference_as_percent_of_the_mean_size": 7.3, "mean_absolute_difference_in_changes_between_members_as_percent_of_their_mean_size": 6.7}}}]}